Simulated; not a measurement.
{"formula": "MgHf4S8", "space_group": "C2/m", "property": "orbital make-up of the electronic states", "method": {"name": "r²SCAN, with Löwdin's projections of the states", "program": "our DFT code", "known_error": "In our tests on 61 crystals, our DFT code and VASP agreed within 0.05 eV on a centre and 1 point on a share nine times in ten, but another choice of orbitals often changes a share by 10 to 60% of itself, and typically moves a centre by 0.1 eV, or by 0.3 for an early metal's d and 0.7 for a metal's p."}, "notes": ["Our DFT code projects the states on free atoms' orbitals, made orthogonal by Löwdin's method, and our own script averages over energy, so counts and shares are approximate.", "A shell's centre is the mean energy of the middle 80% of its filled states, over all its element's atoms, and its marks are the means around their 10% and 90% points. Its count includes its share of the bonds, so a formally empty shell has one too.", "Energies are from the Fermi level, and states are counted down to −17 eV. A shell may have gaps between its marks, so its centre is a mean and needn't be a level. Weight in a distant band can pull a mark far out, and the centre too.", "Densities of states are of both spins, and are converged to about 5%, except beside narrow peaks and in dips. Those at the Fermi level are averaged over about 0.1 eV, so beside a steep edge they take in its tail.", "The rest of the states lies in shells that aren't named, such as most elements' outer s, or in no orbital, as between the atoms. Most metals' empty p shells aren't projected on, so their neighbours' counts and shares take in part of that weight.", "These states are calculated without spin–orbit coupling, which would split Hf 5d."], "caution": "The crystal's structure or ground state is in some doubt; see the notes after the results.", "structure": {"cell": {"a": 12.427, "b": 7.2, "c": 8.743, "beta": 134.63}, "sites": [["Mg", "2a", 0, 0, 0], ["Hf", "4h", 0, 0.2575, 0.5], ["Hf", "4i", 0.2637, 0, 0.5224], ["S", "4i", 0.0275, 0, 0.7297], ["S", "4i", 0.4587, 0, 0.2536], ["S", "8j", 0.2124, 0.2427, 0.2567]], "relaxed_in": "r²SCAN", "starting_structure": "a calculated one from the Alexandria database"}, "values": {"filled_shells": {"Hf 5d": {"electrons_per_atom": 2.8, "centre_eV": null, "lower_mark_eV": null, "upper_mark_eV": -1.0}, "S 3p": {"electrons_per_atom": 4.7, "centre_eV": -4.37, "lower_mark_eV": -6.2, "upper_mark_eV": -2.8}}, "states_at_the_fermi_level_per_eV_per_atom": 0.33, "mean_states_per_eV_per_atom_in_ranges_from_the_fermi_level": {"−1.5 to 0 eV": 0.1, "−0.3 to 0 eV": 0.33, "0 to 0.3 eV": 0.35, "0 to 1.5 eV": 0.45}, "shares_at_the_fermi_level_percent": {"Hf 5d": 73, "S 3p": 18, "the rest": 9}, "states_at_the_fermi_level_per_eV_per_atom_of_its_element": {"Hf 5d": 0.79, "S 3p": 0.098}}, "ground_state": {"method": "r²SCAN", "program": "our DFT code", "energy_above_hull_meV_per_atom": 11, "magnetic_order": "none"}, "notes_on_the_results": {"notes": ["Part of Hf 5d lies far down, among the s bands, which pull its lower mark down to −12.6 eV, and can pull its centre too, which comes out at −5.08 eV, so neither is given as a value.", "Within 1.5 eV of the Fermi level the density of states, per eV and atom and averaged over about 0.1 eV, is highest (0.65) at +0.75 eV. Unaveraged, it is under 0.002, as in a gap or a very light band, from about −1.93 to −0.63 eV.", "The remaining notes are on the crystal's structure and ground state.", "Learned potentials relaxed some other structures of this formula and put them higher, and DFT didn't calculate them, so one may still be lower."]}, "run_times": {"this_property": ["Our DFT code, r²SCAN single point with density of states (13 atoms, 7×7×7 k-mesh, 12×12×12 k-mesh for the density of states): 87 s on 16 vCPUs (AMD EPYC)."]}}